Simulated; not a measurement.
{"formula": "SrMg2Ga2N4", "space_group": "Cm", "property": "spin–orbit splittings at the band edges", "method": {"name": "r²SCAN with spin–orbit coupling", "program": "dft", "known_error": "In our tests on 11 semiconductors with no atom heavier than tellurium, r²SCAN's split-off energies were typically 5% under the measured ones (in Carrier and Wei, arXiv:cond-mat/0403409), while its gaps are usually too narrow, and its spin splittings have had only one test against measurement (Sakano et al., arXiv:1205.3005)."}, "notes": ["The bands, and so the gap, were made self-consistent with spin–orbit coupling, with no atom moved.", "The remaining notes are on the crystal's structure and ground state.", "The gap in r²SCAN is typically 20 to 30% too narrow, by our tests."], "structure": {"cell": {"a": 11.745, "b": 3.339, "c": 8.31, "beta": 134.86}, "sites": [["Sr", "2a", 0, 0, 0], ["Mg", "2a", 0.1823, 0, 0.5488], ["Mg", "2a", 0.6424, 0, 0.8178], ["Ga", "2a", 0.3727, 0, 0.1779], ["Ga", "2a", 0.8181, 0, 0.4563], ["N", "2a", 0.2605, 0, 0.8577], ["N", "2a", 0.4048, 0, 0.6373], ["N", "2a", 0.5976, 0, 0.3474], ["N", "2a", 0.785, 0, 0.1925]], "relaxed_in": "r²SCAN", "starting_structure": "a calculated one from the Materials Project"}, "values": {"r²SCAN_gap_without_the_coupling_eV": 2.31, "r²SCAN_gap_with_the_coupling_eV": 2.3, "valence_top_at": "Γ", "conduction_bottom_at": "Γ", "valence_spin_splitting_meV": 0, "valence_spin_splitting_coefficient_α_eV_Å": "under 0.05", "conduction_spin_splitting_meV": 0, "conduction_spin_splitting_coefficient_α_eV_Å": "under 0.05"}, "ground_state": {"method": "r²SCAN", "program": "dft", "energy_above_hull_meV_per_atom": 0, "magnetic_order": "none"}, "notes_on_the_results": {"notes": ["Without the coupling, neither edge is a threefold level that lies clear of the other bands, so no split-off energy is given.", "Spins at the valence edge: the band's two branches lie within 1 meV of each other. Near Γ they have no splitting that is linear in k, or one with a coefficient under 0.05 eV Å.", "Spins at the conduction edge: the band's two branches lie within 1 meV of each other. Near Γ they have no splitting that is linear in k, or one with a coefficient under 0.05 eV Å."]}, "run_times": {"this_property": ["r²SCAN+SOC single point with band energies (9 atoms, 81 k-points, with a search for the band edges over many further k-points): 18 s on 16 vCPUs (AMD EPYC)."]}}